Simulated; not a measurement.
{"series": "XPS lines: P in place of the Si on the dangling bonds in a stack of Al₂O₃ on Si(001)", "what_changes": "the site. The atom with the hole differs too, as each member says", "about": "These values are gathered from the members' own records, and the series may have further members that aren't given here. A pair of members is compared in the methods that have both. The methods disagree on it if two put it in opposite orders, each by more than any stated margin, and it's otherwise too close to tell if one is within that margin. Signs are counted likewise. A percentage is null where the mean size is within the margin. Agreement between methods doesn't show that they're right.", "quantities": [{"quantity": "the change that the defect makes in an atom's O 1s binding energy, in eV, with the defect in charge 0", "methods_and_checks": ["XPS binding energies by ΔSCF in VASP 6.6.1, with plane waves to 420 eV and PAW potentials, in the screened hybrid HSE06, the meta-GGA r²SCAN and the GGA PBEsol, each self-consistent. A binding energy is the total energy with one core electron taken from one atom, less the ground state's, with the atoms held. The valence electrons relax about the hole. The hole is spherical and has no spin, and the other core electrons are frozen, so there are no multiplets, spin–orbit splittings, satellites or widths. The structures were relaxed beforehand in our DFT code's HSE06. The runs have the one k-point (¼, ¼, ¼). The electron leaves the cell, and the hole's periodic images are removed by this study's own solution of Komsa and Pasquarello's model, with the layers' calculated optical permittivities. That leaves a lone hole at its nearest interface, with the thick layer on each side going on for ever, and with any layer of under 8.5 Å between them as it is. No layer has free carriers. The defect has the lowest form that a search found near its site, from starts that were built by rule or proposed by learned potentials. It's named as it was built, and its bonds show what it became. Only a few of the added and near atoms have a hole. Most near ones were picked for a bond to an added atom or for the largest change of their potential in our DFT code, so they aren't typical. Each charge has the spin that a search for lower electronic states found in our DFT code, and keeps it with the hole. Of the charges that stayed at the defect, those given are up to three that HSE06 has lowest as the Fermi level crosses the gap of Si, with the one at its top, and the neutral one of a bare O vacancy. None under −4 was tried, and those over +4 only for some impurities and added protons. The defect's own images are removed by that model too, with static permittivities, and its cell is lined up with the clean stack at the far atoms. Each binding energy is calculated as a difference from the same line in a gas, and put on an absolute scale by the measured O 1s at 539.9 eV in H₂O (as given in Huang, J. Chem. Theory Comput., 20, 7990, 2024). A shift uses no measured value. The valence edge of Si is its bulk's, at the layer's middle in the clean stack, in each functional's own bands, and a crystal's includes spin–orbit coupling. Its distance from this cell's last filled level is our DFT code's, with r²SCAN's for PBEsol. A measurement from the Fermi level is higher by that level's height over the edge. Against measurements, this study's HSE06 values (r²SCAN's at metals) were off on average by 0.32 eV (28.4%) in 55 shifts of atoms at interfaces or defects (with the right sign in 50 of the 51 of 0.3 eV or more), 0.33 eV (12.1%) in 16 shifts between layers (with the right sign in 16 of the 16 of 0.3 eV or more) and 0.42 eV (42% of a typical shift of 1 eV) in 38 lines counted from another element's or from a metal's Fermi level. Our marks are 25% with nine right signs in ten for each of the first two groups, and 0.5 eV for the third. By those, the first misses. Without GeO₂'s values, whose miss led us to change Ge's PAW file, the first group was 0.29 eV (26.6%) off, and the first misses. 49 more measured values have no calculated one. A measured peak's assignment to a bonding is itself often inferred, and some were measured on another shell, as Ga's and Ge's 3d. Of the shifts in the first two groups, O's 12 were 0.50 eV (32.1%) off. As a test of the frozen core, HSE06's shifts between gas molecules were set against all-electron ΔSCF in PySCF: O 1s was, on average over 15 shifts, 0.02 eV (1%) off. Each value is one atom's, in one small model, and atoms of one bonding differ by a few tenths of an eV in a glass. The core is frozen but for the hole."], "members": [{"member": "a dangling bond on Si, backed by three Si, with P in place of the Si (built at H108 and Si97), 0.7 Å into the Si from interface 1: O216, 3.2 Å from the defect's centre, with bonds to two Al", "HSE06": -0.22, "r²SCAN": -0.21, "PBEsol": -0.21}, {"member": "a dangling bond on Si, backed by two Si and one O, with P in place of the Si (built at H114 and Si103), 0.5 Å into the Si from interface 1: O106, bonded to the added P, with bonds to one P and one Si", "HSE06": 0.13, "r²SCAN": 0.14, "PBEsol": 0.14}], "agreement": {"margin": 0.1, "all methods": {"on_each_member's_sign": {"agree": 2, "disagree": 0}, "on_each_pair's_order": {"agree": 1, "disagree": 0}}, "r²SCAN against HSE06": {"on_each_member's_sign": {"agree": 2, "disagree": 0}, "on_each_pair's_order": {"agree": 1, "disagree": 0}, "mean_difference": 0.01, "mean_absolute_difference_as_percent_of_the_mean_size": 5.7, "mean_absolute_difference_in_changes_between_members_as_percent_of_their_mean_size": 0.0}, "PBEsol against HSE06": {"on_each_member's_sign": {"agree": 2, "disagree": 0}, "on_each_pair's_order": {"agree": 1, "disagree": 0}, "mean_difference": 0.01, "mean_absolute_difference_as_percent_of_the_mean_size": 5.7, "mean_absolute_difference_in_changes_between_members_as_percent_of_their_mean_size": 0.0}}}, {"quantity": "the added atom's P 2p₃/₂ binding energy from the valence edge of Si, in eV, with the defect in charge 0", "methods_and_checks": ["XPS binding energies by ΔSCF in VASP 6.6.1, with plane waves to 420 eV and PAW potentials, in the screened hybrid HSE06, the meta-GGA r²SCAN and the GGA PBEsol, each self-consistent. A binding energy is the total energy with one core electron taken from one atom, less the ground state's, with the atoms held. The valence electrons relax about the hole. The hole is spherical and has no spin, and the other core electrons are frozen, so there are no multiplets, spin–orbit splittings, satellites or widths. The structures were relaxed beforehand in our DFT code's HSE06. The runs have the one k-point (¼, ¼, ¼). The electron leaves the cell, and the hole's periodic images are removed by this study's own solution of Komsa and Pasquarello's model, with the layers' calculated optical permittivities. That leaves a lone hole at its nearest interface, with the thick layer on each side going on for ever, and with any layer of under 8.5 Å between them as it is. No layer has free carriers. The defect has the lowest form that a search found near its site, from starts that were built by rule or proposed by learned potentials. It's named as it was built, and its bonds show what it became. Only a few of the added and near atoms have a hole. Most near ones were picked for a bond to an added atom or for the largest change of their potential in our DFT code, so they aren't typical. Each charge has the spin that a search for lower electronic states found in our DFT code, and keeps it with the hole. Of the charges that stayed at the defect, those given are up to three that HSE06 has lowest as the Fermi level crosses the gap of Si, with the one at its top, and the neutral one of a bare O vacancy. None under −4 was tried, and those over +4 only for some impurities and added protons. The defect's own images are removed by that model too, with static permittivities, and its cell is lined up with the clean stack at the far atoms. Each binding energy is calculated as a difference from the same line in a gas, and put on an absolute scale by the measured P 2p₃/₂ at 136.87 eV in PH₃ (as given in Perry, J. Am. Chem. Soc., 97, 4899, 1975, on an old scale that is probably about 0.2 eV low). A shift uses no measured value. The valence edge of Si is its bulk's, at the layer's middle in the clean stack, in each functional's own bands, and a crystal's includes spin–orbit coupling. Its distance from this cell's last filled level is our DFT code's, with r²SCAN's for PBEsol. A measurement from the Fermi level is higher by that level's height over the edge. Against measurements, this study's HSE06 values (r²SCAN's at metals) were off on average by 0.32 eV (28.4%) in 55 shifts of atoms at interfaces or defects (with the right sign in 50 of the 51 of 0.3 eV or more), 0.33 eV (12.1%) in 16 shifts between layers (with the right sign in 16 of the 16 of 0.3 eV or more) and 0.42 eV (42% of a typical shift of 1 eV) in 38 lines counted from another element's or from a metal's Fermi level. Our marks are 25% with nine right signs in ten for each of the first two groups, and 0.5 eV for the third. By those, the first misses. Without GeO₂'s values, whose miss led us to change Ge's PAW file, the first group was 0.29 eV (26.6%) off, and the first misses. 49 more measured values have no calculated one. A measured peak's assignment to a bonding is itself often inferred, and some were measured on another shell, as Ga's and Ge's 3d. As a test of the frozen core, HSE06's shifts between gas molecules were set against all-electron ΔSCF in PySCF: P 2p was, on average over 2 shifts, 0.44 eV (8%) too large. Each value is one atom's, in one small model, and atoms of one bonding differ by a few tenths of an eV in a glass. The core is frozen but for the hole."], "members": [{"member": "a dangling bond on Si, backed by three Si, with P in place of the Si (built at H108 and Si97), 0.7 Å into the Si from interface 1: P256, added, with bonds to three Si", "HSE06": 128.42, "r²SCAN": 128.58, "PBEsol": 128.85}, {"member": "a dangling bond on Si, backed by two Si and one O, with P in place of the Si (built at H114 and Si103), 0.5 Å into the Si from interface 1: P256, added, with bonds to two Si and one O", "HSE06": 129.57, "r²SCAN": 129.74, "PBEsol": 129.91}], "agreement": {"margin": 0.1, "all methods": {"on_each_member's_sign": {"agree": 2, "disagree": 0}, "on_each_pair's_order": {"agree": 1, "disagree": 0}}, "r²SCAN against HSE06": {"on_each_member's_sign": {"agree": 2, "disagree": 0}, "on_each_pair's_order": {"agree": 1, "disagree": 0}, "mean_difference": 0.165, "mean_absolute_difference_as_percent_of_the_mean_size": 0.1, "mean_absolute_difference_in_changes_between_members_as_percent_of_their_mean_size": 0.9}, "PBEsol against HSE06": {"on_each_member's_sign": {"agree": 2, "disagree": 0}, "on_each_pair's_order": {"agree": 1, "disagree": 0}, "mean_difference": 0.385, "mean_absolute_difference_as_percent_of_the_mean_size": 0.3, "mean_absolute_difference_in_changes_between_members_as_percent_of_their_mean_size": 7.8}}}]}